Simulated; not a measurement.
{"material": "amorphous SiO₂/largely crystalline HfO₂ with an oxide layer of 50% Ge and 50% Ra", "family": "dipole layers between amorphous silica and largely crystalline hafnia", "design": {"dopant": "Ra", "codopant": "Ge", "share": 50}, "added_cations_1e14_per_cm2": {"Ge": 3.63, "Ra": 3.63}, "method": "Learned potentials made this structure. NEP89 quenched the two films, and PET-MAD relaxed them, and then, with every mass set to 25 u, melted the middle of the stack at 5000 K, held it at 3200 K for 4.5 ps, cooled it to 1400 K in 9 ps and then to 100 K, and relaxed it. r²SCAN at 500 eV (PAW, Γ point, dipole correction) then relaxed it for up to 12 steps, towards 0.12 eV/Å. Atoms tagged 0 stayed where the potentials put them, and those tagged 2 moved as one body. The undoped stacks' and crystalline oxides' values were calculated beforehand in the DFT code, with the same PAW files. A threshold shift is the vacuum step of a blank, which is the same stack with a layer of HfO₂, less this stack's.", "check_against_measurements": "This method missed its check: for six elements, differences between mean shifts were 0.32 V off, where 0.25 was allowed and predicting no change gives 0.44. That supports a large change's direction, and not its size. The other quantities are unchecked. No measured shift was compared for Ge. No measured shift was compared for Ra.", "limits": "There is no silicon channel, gate metal or fixed charge, and the layer was put at the interface by hand. The potentials have no explicit long-range electrostatics. PET-MAD's energies favour large dipoles more than r²SCAN's do, so it probably exaggerates differences between layers. The slab's free faces can set its gap. The melt's height is fixed by an assumed volume for each oxide, which the added thickness mostly repeats.", "note": "This is one small glass. Its step scatters from glass to glass by 0.6 to 1.2 V, depending on the layer, so only the mean of many is a prediction. A state's shares are as the DFT code divides it among the atoms, and another division would give other shares.", "zero_of_the_shifts": "The blank only adds HfO₂ to HfO₂, which should shift nothing, yet its vacuum step lies 0.26 ± 0.05 V from that of the stack with no layer, for an unknown cause. So the zero of these shifts is unsure by about that much, and those from the blank were mostly more negative than the measured ones.", "threshold_shift_of_all_cells_V": {"mean": -0.895, "standard_error": 0.082, "cells": 118, "mean_from_the_stack_with_no_layer": -0.644}, "r2SCAN": {"vacuum_step_hafnia_less_silica_eV": -0.862, "slab_gap_eV": 4.109, "highest_filled_state_shares": {"Si": 0.01, "O": 0.95, "Hf": 0.03, "Ge": 0.0, "Ra": 0.0}, "lowest_empty_state_shares": {"Si": 0.03, "O": 0.64, "Hf": 0.1, "Ge": 0.14, "Ra": 0.08}, "threshold_shift_V": -0.682, "largest_force_left_eV_per_angstrom": 0.115, "dopants": {"Ge": {"effective_coordination_number": 3.97, "oxygen_bond_angstrom": 1.763, "share_of_its_oxygens_on_Si": 0.2, "share_of_its_oxygens_on_Hf": 0.73}, "Ra": {"effective_coordination_number": 7.2, "oxygen_bond_angstrom": 2.841, "share_of_its_oxygens_on_Si": 0.0, "share_of_its_oxygens_on_Hf": 0.96}}, "Si_O_Si_bridges": 45, "oxygens_on_one_Si": 6, "O_O_bonds": 0}, "structure_from_the_learned_potentials": {"cell_angstrom": [10.5, 10.5, 30.0], "elements": "Si O Si Si Si O O O O Si O O Si O O O O O Si O O Si O O Si Si O Si O Si O O O O Si O O Si O Si O O O Si Si O Si Si Si O Si O O O Si O O O O O O O O Si O O O O O Si O O Hf O Hf O O O O O O Hf O O O Hf Hf O Hf O O Hf Hf Hf O O Hf O Hf O O Hf Hf Hf O Hf O O O Hf O O Hf Hf Hf O O O O O O Hf O O Hf O O O O O O O O O O Hf O O Hf Hf O O O O O O O O Ge O O Ge Ra O Ra O O O O Ge Ra O Ge Ra", "tags": "00001001110001000001110011011001110110111000011011000011100110111100100022121212221221212222211121112112212222112212212112211122222111111211111111111111111111111111", "positions_angstrom": [[8.664, 9.329, 6.43], [10.185, 8.838, 6.369], [7.684, 6.596, 6.283], [7.259, 2.282, 8.709], [8.762, 8.728, 11.164], [2.057, 10.131, 6.351], [5.978, 1.662, 7.915], [1.232, 7.486, 10.81], [5.102, 7.554, 18.427], [2.799, 2.382, 9.289], [9.453, 3.037, 5.436], [3.985, 9.291, 7.826], [4.941, 5.082, 6.456], [10.147, 1.626, 11.058], [10.035, 4.465, 7.685], [1.264, 8.725, 8.415], [8.048, 9.364, 7.95], [1.68, 3.224, 8.482], [7.469, 8.053, 8.749], [3.347, 9.691, 12.821], [3.682, 7.307, 9.787], [1.972, 9.946, 13.669], [6.226, 5.941, 5.94], [8.746, 0.332, 5.82], [5.288, 4.346, 9.358], [4.151, 6.388, 11.051], [8.416, 2.32, 7.594], [8.61, 1.18, 11.212], [4.155, 3.212, 9.516], [5.539, 1.998, 6.369], [4.389, 0.881, 6.099], [0.624, 5.952, 12.776], [9.795, 8.923, 9.954], [7.787, 1.271, 9.842], [3.386, 0.126, 7.14], [2.205, 2.057, 10.767], [0.551, 5.014, 10.156], [2.026, 5.938, 6.304], [8.544, 10.178, 11.812], [4.618, 10.127, 11.93], [6.782, 3.702, 9.304], [6.88, 1.986, 5.447], [7.811, 8.13, 5.682], [4.512, 8.522, 9.127], [0.859, 4.606, 8.599], [7.717, 2.018, 12.284], [1.133, 1.025, 11.365], [1.22, 8.806, 6.793], [1.302, 5.94, 11.249], [5.299, 5.338, 10.622], [9.922, 4.499, 6.056], [8.8, 5.603, 5.661], [1.813, 5.718, 7.904], [5.887, 7.891, 8.609], [10.478, 7.433, 13.297], [8.801, 3.985, 14.186], [9.879, 6.944, 14.682], [4.932, 5.23, 8.06], [3.539, 5.602, 5.838], [1.466, 10.118, 10.627], [1.254, 0.739, 12.953], [0.9, 5.006, 5.54], [4.676, 9.564, 10.416], [0.884, 8.795, 9.938], [7.544, 8.061, 10.373], [9.261, 7.733, 12.3], [4.967, 3.49, 6.145], [1.839, 7.519, 6.05], [1.038, 8.62, 13.412], [8.409, 1.913, 6.022], [7.998, 6.759, 7.897], [3.024, 1.074, 8.384], [6.207, 5.219, 23.038], [7.318, 3.469, 22.748], [1.256, 10.332, 20.178], [10.04, 10.467, 22.55], [1.105, 5.148, 20.967], [7.649, 1.72, 24.562], [4.661, 9.561, 16.085], [4.84, 1.717, 24.514], [10.039, 3.462, 22.546], [3.542, 10.466, 24.137], [2.834, 5.505, 11.444], [2.07, 10.466, 22.745], [7.32, 10.471, 22.748], [0.761, 2.199, 17.269], [0.955, 1.716, 23.027], [6.129, 5.383, 20.812], [0.957, 8.716, 23.029], [2.398, 8.718, 24.559], [2.397, 1.719, 24.553], [8.794, 3.467, 24.135], [0.956, 5.215, 23.028], [8.076, 4.355, 17.884], [3.708, 2.092, 20.392], [7.373, 7.246, 14.581], [6.207, 8.721, 23.036], [0.897, 3.347, 15.635], [10.063, 6.551, 20.289], [9.286, 5.335, 16.549], [4.791, 10.469, 22.554], [6.685, 7.102, 19.743], [3.049, 10.326, 17.037], [8.794, 10.469, 24.137], [7.651, 5.218, 24.564], [5.718, 6.611, 13.939], [10.092, 1.718, 24.506], [4.841, 5.218, 24.512], [2.069, 6.966, 22.746], [6.204, 1.72, 23.037], [6.559, 3.344, 18.85], [0.802, 6.638, 18.76], [3.543, 6.966, 24.138], [3.54, 3.466, 24.137], [4.882, 0.146, 20.337], [10.037, 6.966, 22.546], [4.84, 8.716, 24.509], [4.848, 6.823, 15.714], [2.398, 5.216, 24.558], [0.998, 0.354, 18.288], [6.209, 1.675, 20.919], [8.796, 6.967, 24.137], [7.65, 8.723, 24.563], [0.969, 1.729, 20.895], [2.137, 3.433, 20.357], [2.129, 10.197, 15.23], [4.789, 6.967, 22.553], [10.092, 5.215, 24.503], [4.789, 3.467, 22.554], [2.07, 3.468, 22.741], [10.092, 8.712, 24.505], [1.279, 3.471, 18.616], [0.735, 8.541, 20.856], [3.08, 9.806, 20.206], [5.956, 4.681, 13.763], [10.421, 4.921, 14.996], [10.007, 8.27, 16.942], [7.319, 6.97, 22.753], [5.274, 3.502, 20.337], [8.421, 7.259, 16.307], [7.07, 8.711, 16.852], [2.763, 1.8, 16.918], [8.987, 4.927, 19.664], [9.217, 2.554, 17.709], [6.834, 3.802, 16.282], [4.8, 1.305, 11.906], [4.778, 0.277, 18.381], [2.387, 8.444, 17.55], [5.38, 8.14, 16.801], [8.498, 7.703, 20.007], [5.911, 8.818, 20.733], [7.143, 3.684, 14.576], [3.157, 7.137, 20.16], [6.351, 2.019, 14.449], [3.582, 4.424, 16.749], [6.006, 9.942, 12.87], [7.331, 6.288, 17.885], [1.458, 6.064, 16.088], [4.726, 7.206, 12.313], [6.271, 1.222, 12.882], [8.842, 2.389, 20.463], [3.691, 4.531, 19.585], [1.022, 7.401, 17.175], [6.794, 0.904, 16.878]]}, "structure_after_r2SCAN": {"cell_angstrom": [10.5, 10.5, 30.0], "elements": "Si O Si Si Si O O O O Si O O Si O O O O O Si O O Si O O Si Si O Si O Si O O O O Si O O Si O Si O O O Si Si O Si Si Si O Si O O O Si O O O O O O O O Si O O O O O Si O O Hf O Hf O O O O O O Hf O O O Hf Hf O Hf O O Hf Hf Hf O O Hf O Hf O O Hf Hf Hf O Hf O O O Hf O O Hf Hf Hf O O O O O O Hf O O Hf O O O O O O O O O O Hf O O Hf Hf O O O O O O O O Ge O O Ge Ra O Ra O O O O Ge Ra O Ge Ra", "tags": "00001001110001000001110011011001110110111000011011000011100110111100100022121212221221212222211121112112212222112212212112211122222111111211111111111111111111111111", "positions_angstrom": [[8.664, 9.329, 6.43], [10.185, 8.838, 6.369], [7.684, 6.596, 6.283], [7.259, 2.282, 8.709], [8.754, 8.727, 11.192], [2.057, 10.131, 6.351], [5.978, 1.662, 7.915], [1.221, 7.485, 10.776], [5.029, 7.449, 18.525], [2.789, 2.377, 9.301], [9.453, 3.037, 5.436], [3.985, 9.291, 7.826], [4.941, 5.082, 6.456], [10.124, 1.58, 11.105], [10.035, 4.465, 7.685], [1.264, 8.725, 8.415], [8.048, 9.364, 7.95], [1.68, 3.224, 8.482], [7.469, 8.053, 8.749], [3.311, 9.629, 12.801], [3.696, 7.302, 9.795], [1.957, 9.885, 13.692], [6.226, 5.941, 5.94], [8.746, 0.332, 5.82], [5.278, 4.343, 9.362], [4.147, 6.383, 11.074], [8.416, 2.32, 7.594], [8.573, 1.169, 11.232], [4.15, 3.201, 9.511], [5.539, 1.998, 6.369], [4.389, 0.881, 6.099], [0.596, 5.95, 12.748], [9.798, 8.986, 9.998], [7.8, 1.272, 9.828], [3.386, 0.126, 7.14], [2.174, 2.059, 10.769], [0.54, 5.013, 10.146], [2.026, 5.938, 6.304], [8.467, 10.168, 11.827], [4.585, 10.112, 11.937], [6.775, 3.703, 9.288], [6.88, 1.986, 5.447], [7.811, 8.13, 5.682], [4.512, 8.522, 9.127], [0.859, 4.606, 8.599], [7.653, 2.021, 12.259], [1.126, 1.003, 11.387], [1.22, 8.806, 6.793], [1.281, 5.949, 11.246], [5.284, 5.324, 10.63], [9.922, 4.499, 6.056], [8.8, 5.603, 5.661], [1.813, 5.718, 7.904], [5.887, 7.891, 8.609], [10.43, 7.376, 13.349], [8.721, 3.928, 14.257], [9.811, 6.853, 14.709], [4.932, 5.23, 8.06], [3.539, 5.602, 5.838], [1.499, 10.123, 10.615], [1.254, 0.69, 12.966], [0.9, 5.006, 5.54], [4.678, 9.568, 10.409], [0.881, 8.81, 9.942], [7.575, 8.031, 10.362], [9.24, 7.74, 12.333], [4.967, 3.49, 6.145], [1.839, 7.519, 6.05], [0.995, 8.571, 13.452], [8.409, 1.913, 6.022], [7.998, 6.759, 7.897], [3.024, 1.074, 8.384], [6.066, 5.078, 23.132], [7.177, 3.328, 22.842], [1.136, 10.196, 20.266], [9.899, 10.325, 22.644], [1.003, 5.021, 21.059], [7.508, 1.579, 24.656], [4.607, 9.471, 16.167], [4.699, 1.575, 24.608], [9.898, 3.321, 22.64], [3.401, 10.325, 24.231], [2.815, 5.51, 11.436], [1.929, 10.324, 22.839], [7.179, 10.33, 22.842], [0.643, 2.067, 17.363], [0.814, 1.575, 23.121], [5.991, 5.252, 20.905], [0.816, 8.575, 23.124], [2.257, 8.576, 24.654], [2.256, 1.578, 24.647], [8.654, 3.325, 24.229], [0.816, 5.074, 23.122], [7.998, 4.245, 18.004], [3.597, 1.945, 20.505], [7.301, 7.231, 14.654], [6.066, 8.579, 23.13], [0.788, 3.246, 15.745], [9.957, 6.43, 20.379], [9.186, 5.244, 16.633], [4.65, 10.328, 22.648], [6.587, 6.972, 19.847], [2.992, 10.229, 17.124], [8.653, 10.327, 24.231], [7.51, 5.076, 24.658], [5.647, 6.604, 14.032], [9.951, 1.576, 24.6], [4.7, 5.077, 24.607], [1.928, 6.825, 22.84], [6.063, 1.578, 23.131], [6.464, 3.218, 18.936], [0.656, 6.555, 18.826], [3.402, 6.824, 24.232], [3.399, 3.325, 24.231], [4.751, 0.014, 20.419], [9.896, 6.824, 22.64], [4.7, 8.575, 24.604], [4.79, 6.744, 15.808], [2.257, 5.075, 24.653], [0.883, 0.226, 18.374], [6.087, 1.527, 21.014], [8.656, 6.826, 24.232], [7.51, 8.582, 24.658], [0.859, 1.586, 20.991], [2.02, 3.302, 20.436], [2.132, 10.132, 15.245], [4.648, 6.826, 22.647], [9.952, 5.073, 24.597], [4.648, 3.325, 22.649], [1.929, 3.327, 22.836], [9.952, 8.57, 24.6], [1.154, 3.327, 18.711], [0.611, 8.414, 20.956], [2.952, 9.682, 20.262], [5.893, 4.68, 13.862], [10.349, 4.834, 15.124], [9.941, 8.178, 16.979], [7.178, 6.829, 22.848], [5.164, 3.37, 20.41], [8.343, 7.177, 16.4], [7.008, 8.61, 16.972], [2.663, 1.684, 17.012], [8.878, 4.812, 19.773], [9.112, 2.433, 17.781], [6.742, 3.719, 16.371], [4.733, 1.292, 11.918], [4.695, 0.152, 18.473], [2.299, 8.354, 17.605], [5.314, 8.058, 16.914], [8.393, 7.59, 20.101], [5.796, 8.679, 20.844], [7.064, 3.656, 14.67], [3.059, 6.988, 20.286], [6.309, 1.986, 14.467], [3.472, 4.29, 16.817], [5.969, 9.951, 12.874], [7.269, 6.187, 17.984], [1.368, 5.983, 16.16], [4.71, 7.184, 12.342], [6.213, 1.235, 12.894], [8.703, 2.151, 20.56], [3.581, 4.362, 19.646], [0.944, 7.308, 17.259], [6.751, 0.842, 16.969]]}, "run_times": ["melt and quench of 2 cells with the learned potential PET-MAD, 64 runs (164 atoms): 2,034 to 4,594 s each on 4 vCPUs (AMD EPYC, Intel Xeon).", "r²SCAN relaxation, 128 runs (164 atoms): 271 to 3,019 s each on 16 vCPUs (AMD EPYC, Intel Xeon).", "HSE06 single point, 4 runs (164 atoms): 438 to 837 s each on 16 vCPUs (AMD EPYC, Intel Xeon)."]}